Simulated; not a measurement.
{"formula": "FeIr3Al4", "space_group": "I4/mmm", "property": "magnetic ground state among collinear orders", "method": {"name": "r²SCAN", "program": "dft", "known_error": "On metals of V to Ni other than oxides and halides in our tests, it told rightly whether a magnet has a net moment or is an antiferromagnet in 82 of 96, made strong magnets' net moments 14% too large on average, and gave moments to 13 of 22 that have no magnetic order. Its competing phases and elements may have used any of our builds. Put on one zero, their energies agreed within 0.13 meV per atom in nine of ten, but about one magnetic run in fifty ended in another state."}, "notes": ["The values leave out spin–orbit coupling.", "r²SCAN puts the magnetic metals Cr, Fe and Co too low in energy beside many of their compounds, so one that has been made can seem unstable, most of all where that element is among its competing phases."], "caution": "Some of these results are doubtful; see the notes after them.", "values": {"magnetic_order": "none", "kind_of_order_is_decided_in_this_method": true, "net_moment_μB_per_formula_unit": 0.0}, "structure": {"cell": {"a": 4.18, "c": 11.846}, "sites": [["Fe", "2a", 0, 0, 0], ["Ir", "2b", 0, 0, 0.5], ["Ir", "4e", 0, 0, 0.2483], ["Al", "8g", 0, 0.5, 0.1203]], "relaxed_in": "r²SCAN", "starting_structure": "a guess, made by putting other elements into another crystal's structure, and relaxing or resizing it with learned potentials"}, "ground_state": {"method": "r²SCAN", "program": "dft", "energy_above_hull_meV_per_atom": 7}, "notes_on_the_results": {"notes": ["Learned potentials relaxed some other structures of this formula and put them higher, and DFT didn't calculate them, so one may still be lower.", "No lower state came from starting with parallel or opposed spins."]}}